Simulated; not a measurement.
{"formula": "K3Cd2ZnF9", "space_group": "P-3m1", "property": "Bader charges", "method": {"name": "r²SCAN, with Bader's analysis of the density", "program": "our DFT code", "known_error": "In our tests on over 100 crystals, our DFT code's and VASP's mean charges of an element differed by 0.01 e in the median, and by about 0.3 e at most, in perchlorates, where our DFT code's match a calculation with all the electrons."}, "notes": ["A Bader charge is not an oxidation state: in a salt it's usually smaller, and in an alloy it also counts how the atoms share the space.", "Our own script averages the atoms' charges, and gives any maximum of the density on a bond between two like atoms of a non-metal or metalloid to those atoms.", "The remaining notes are on the crystal's structure and ground state.", "The gap of a halide in r²SCAN is typically 25 to 35% too narrow, by our tests."], "values": {"mean_charges_e": {"K": 0.91, "Cd": 1.49, "Zn": 1.52, "F": -0.8}, "mean_basin_volumes_Å3": {"K": 20.0, "Cd": 13.5, "Zn": 8.3, "F": 15.3}}, "structure": {"cell": {"a": 6.029, "c": 7.404}, "sites": [["K", "1a", 0, 0, 0], ["K", "2d", "1/3", "2/3", 0.3328], ["Cd", "2d", "1/3", "2/3", 0.8209], ["Zn", "1b", 0, 0, 0.5], ["F", "3e", 0.5, 0, 0], ["F", "6i", 0.1585, 0.8415, 0.6558]], "relaxed_in": "r²SCAN", "starting_structure": "a calculated one from the Alexandria database"}, "ground_state": {"method": "r²SCAN", "program": "our DFT code", "energy_above_hull_meV_per_atom": 18, "magnetic_order": "none"}, "run_times": {"this_property": ["Our DFT code, r²SCAN single point with Bader charges (15 atoms, 144 k-points): 13 s on 4 vCPUs (Intel Xeon)."]}}